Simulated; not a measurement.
{"formula": "Ba2TiSe3S", "space_group": "Immm", "property": "Seebeck coefficient against doping and temperature", "of": {"carriers": "electrons"}, "method": {"name": "Boltzmann equation at a constant relaxation time, on r²SCAN's bands with spin–orbit coupling and without rVV10", "program": "The DFT code and BoltzTraP2 26.3.1", "known_error": "In our tests on six undoped semimetals at 300 K, it had the wrong sign in four, and missed the measured coefficients by 9 to 177 μV/K. In later tests with the DFT code on ScAs and WSi₂, whose bands overlap by over 1 eV, it had the right signs, and missed their small coefficients by up to 7 μV/K. In our tests on 18 doped crystals with gaps under 1 eV in r²SCAN, it missed 76 measured coefficients by 24 μV/K in the median, and nine in ten by under 100. Our checks add no k-points between the lines that a note describes, so a value can occasionally be off by several times what they show, above all where many bands cross near an edge, as in a supercell."}, "notes": ["The undoped values hang on the gap, and the coefficient above all on the assumption that electrons and holes have the same relaxation time.", "Each mass is that of one parabolic band with as many electrons and the same conductivity or Seebeck coefficient. Those are of the electrons alone, and count the undoped crystal's own among them.", "While one sign of carrier conducts, the coefficient depends on how the relaxation time changes with energy, and not on its length. The second set of values has scattering in proportion to the density of states, which in doped crystals missed measurements by more, nearly always falling short, and sometimes had the wrong sign.", "Doping only moves the Fermi level in the static crystal's bands, which is crude at 10²¹ per cm³. Phonon drag and polarons are left out, and whether the crystal can be so doped or so heated isn't calculated."], "caution": "Some of these results are doubtful; see the notes after them.", "structure": {"cell": {"a": 4.757, "b": 4.969, "c": 16.338}, "sites": [["Ba", "4i", 0, 0, 0.3589], ["Ti", "2a", 0, 0, 0], ["Se", "2d", 0.5, 0, 0.5], ["Se", "4i", 0, 0, 0.1612], ["S", "2b", 0, 0.5, 0.5]], "relaxed_in": "r²SCAN+rVV10", "starting_structure": "a calculated one from the Alexandria database"}, "values": {"net_doping_per_cm3": [1e+18, 1e+19, 1e+20, 1e+21], "seebeck_coefficient_microvolt_per_K": {"300 K": [-55, -77, -49, null], "600 K": [-29, -38, -72, null], "900 K": [-20, -25, -57, null]}, "seebeck_coefficient_with_scattering_by_density_of_states_microvolt_per_K": {"300 K": [-120, -110, -30, null], "600 K": [-98, -95, -58, null], "900 K": [-86, -84, -66, null]}, "seebeck_coefficient_by_axis_microvolt_per_K": {"a": {"300 K": [-92, -101, -47, null], "600 K": [-66, -71, -76, null], "900 K": [-55, -58, -72, null]}, "b": {"300 K": [-48, -74, -52, null], "600 K": [-32, -41, -75, null], "900 K": [-29, -33, -63, null]}, "c": {"300 K": [348, 378, 550, null], "600 K": [341, 351, 470, null], "900 K": [338, 343, 395, null]}}, "conductivity_over_relaxation_time_1e18_per_ohm_m_s": {"300 K": [2.7, 3.1, 9.8, null], "600 K": [6.5, 6.6, 10, null], "900 K": [10, 10, 12, null]}, "conductivity_over_relaxation_time_by_axis_1e18_per_ohm_m_s": {"a": {"300 K": [4.4, 5.2, 17, null], "600 K": [10, 10, 17, null], "900 K": [16, 16, 20, null]}, "b": {"300 K": [3.4, 3.9, 13, null], "600 K": [8.3, 8.5, 13, null], "900 K": [14, 14, 16, null]}, "c": {"300 K": [0.34, 0.24, 0.0052, null], "600 K": [1.1, 0.95, 0.23, null], "900 K": [1.8, 1.7, 0.89, null]}}, "undoped_seebeck_coefficient_microvolt_per_K": {"300 K": -52, "600 K": -28, "900 K": -20}, "undoped_seebeck_coefficient_with_scattering_by_density_of_states_microvolt_per_K": {"300 K": -120, "600 K": -98, "900 K": -86}, "undoped_seebeck_coefficient_by_axis_microvolt_per_K": {"a": {"300 K": -90, "600 K": -65, "900 K": -55}, "b": {"300 K": -45, "600 K": -31, "900 K": -28}, "c": {"300 K": 345, "600 K": 340, "900 K": 338}}, "undoped_conductivity_over_relaxation_time_1e18_per_ohm_m_s": {"300 K": 2.7, "600 K": 6.4, "900 K": 10}, "undoped_conductivity_over_relaxation_time_by_axis_1e18_per_ohm_m_s": {"a": {"300 K": 4.3, "600 K": 10, "900 K": 16}, "b": {"300 K": 3.4, "600 K": 8.3, "900 K": 14}, "c": {"300 K": 0.35, "600 K": 1.1, "900 K": 1.8}}, "undoped_carriers_of_each_sign_per_cm3": {"300 K": 1.5e+19, "600 K": 4.7e+19, "900 K": 9.4e+19}, "fermi_level_above_the_conduction_band_bottom_eV": {"300 K": [0.01, 0.02, 0.13, null], "600 K": [0.05, 0.05, 0.13, null], "900 K": [0.09, 0.09, 0.15, null]}, "conductivity_mass_in_electron_masses": {"300 K": [0.21, 0.22, 0.29, null], "600 K": [0.28, 0.28, 0.32, null], "900 K": [0.34, 0.34, 0.37, null]}, "seebeck_mass_in_electron_masses": {"300 K": [0.45, 0.44, 0.36, null], "600 K": [0.39, 0.39, 0.37, null], "900 K": [0.37, 0.37, 0.36, null]}, "highest_power_factor_over_relaxation_time_1e10_W_per_m_K2_s": {"300 K": 3.5, "600 K": 5.4, "900 K": 6.9}, "doping_at_that_power_factor_per_cm3": {"300 K": 4e+19, "600 K": 1e+20, "900 K": 3e+20}, "seebeck_coefficient_at_that_power_factor_microvolt_per_K": {"300 K": -84, "600 K": -68, "900 K": -62}, "gap_of_these_bands_eV": 0.01}, "ground_state": {"method": "r²SCAN+rVV10", "program": "dft", "energy_above_hull_meV_per_atom": 25, "magnetic_order": "none"}, "notes_on_the_results": {"notes": ["The undoped crystal's own electrons and holes change the coefficient by 10 μV/K or more up to 10¹⁹ per cm³ at 300 K, up to 10²⁰ at 600 K and up to 10²⁰ at 900 K, and the second set's often at heavier doping and lower temperature too. Those values hang on the gap, and on giving electrons and holes the same relaxation time. r²SCAN usually makes a gap too narrow. HSE06 gives these bands a gap of 0.36 eV.", "The bands have a gap of 0.01 eV, against a gap or overlap of under 0.05 eV without spin–orbit coupling. A narrow gap or an overlap can change much with the method, and these results with it.", "Within 0.3 eV of their bottom, the conduction bands have minima at Γ (one valley).", "The sums count the calculated bands' states within 1.2 eV of the band edges, with BoltzTraP2's limit on the Fermi function's argument (fd._FD_XMAX) set to 60. For the second set, our script finds the mean squared velocity at each energy in bins of 0.005 meV, on up to eight randomly shifted k-meshes.", "BoltzTraP2 interpolated the bands from 673 k-points that symmetry leaves distinct, and misses further points near the edges by about 1 meV. The crystal's lattice planes lie up to 8.2 Å apart, so each k-point near a band edge was put on a line of 16 across the zone, at right angles to those planes. As a check, the sums were repeated with lines of half as many, and with a Fourier series that is smoother from one line to the next, and on a coarser mesh of the interpolated bands, each time with other random shifts. That changes the given tables of Seebeck coefficients and conductivities by 1% or less, with a coefficient's size taken as at least 86 μV/K and at most 500.", "If the real crystal has a gap, even HSE06 may leave it too narrow or closed, since the structure was relaxed without one, which can move the bonds that set it.", "A null Seebeck coefficient at one doping is where the Fermi level would lie over 0.5 eV beyond the gap, which wasn't calculated.", "The values without an axis are for grains of all orientations side by side. It can conduct under 5% as well along c as it does at best, so the coefficient there is of little use, and a few carriers of the other sign can set it.", "The highest power factor is sought among the dopings of 10¹⁷ to 10²¹ per cm³ that give the coefficient the carriers' own sign, and leave the Fermi level within 0.5 eV of the gap. At 300, 600 and 900 K its coefficient is under 100 μV/K in size, so the carriers' own conduction of heat would leave a poor thermoelectric.", "The remaining notes are on the crystal's structure and ground state.", "The ground state's bands, in r²SCAN+rVV10, touch or overlap only slightly, and that functional can close a real gap."]}, "run_times": {"this_property": ["r²SCAN single point, 2 runs (7 atoms): 9 s (64 k-points) and 22 s (480 k-points) on 4 vCPUs (AMD EPYC).", "r²SCAN single point with band energies, 2 runs (7 atoms, 240 k-points): 14 s (bands at 627 k-points) and 21 s (bands at 221 k-points) on 16 vCPUs.", "r²SCAN single point with band energies (7 atoms, 240 k-points, bands at 9 k-points): 13 s on 4 vCPUs (AMD EPYC).", "r²SCAN+SOC single point with band energies, 4 runs (7 atoms, 288 k-points): from 24 s (bands at 48 k-points) to 46 s (bands at 114 k-points) on 16 vCPUs (Intel Xeon), summing to 2.3 min.", "r²SCAN+SOC single point with band energies, 2 runs (7 atoms, 288 k-points, bands at 178 k-points): 1.8 to 2.8 min each on 4 vCPUs (Intel Xeon).", "BoltzTraP2, band interpolation and Boltzmann transport, 4 runs (7 atoms, 9 bands): from 18 s to 37 s (both of those: 673 irreducible k-points) on 4 vCPUs (Intel Xeon), summing to 1.8 min.", "BoltzTraP2, band interpolation and search for valleys (7 atoms, 9 bands, 323 irreducible k-points): 9 s on 4 vCPUs (AMD EPYC).", "Together these used 75 vCPU-minutes."]}}